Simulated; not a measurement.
{"material": "amorphous Ge₂₅Se₄₅Te₃₀", "family": "selector and phase-change alloys", "design": {"base": "Se", "second": "Ge", "second_percent": 25, "third": "Te", "third_percent": 30, "fourth": null, "fourth_percent": 0}, "nominal_atomic_percent": {"Ge": 25.0, "Se": 45.0, "Te": 30.0}, "method": "A learned potential (a NEP) cooled 6 melts of about 100 atoms (starting temperature 1200 K) at 0.7 K/ps, under 0.3 GPa, and another, PET-MAD, annealed them. r²SCAN+rVV10 then relaxed each glass's atoms and volume at 0 K. The melts were cooled under a load, which was chosen to bring six trial glasses near their measured densities. So fast a quench leaves more disorder than a real glass has, and the composition may really crystallise or unmix. VASP then calculated the cells in r²SCAN+rVV10 at one k-point, without spin. A cell counts as relaxed if no force is over 0.15 eV/Å. A learned potential proposes how the ions follow a strain or a field, and directions in which it slides are pinned. That can leave one cell's modulus a fifth too high. The moduli are Voigt's averages, an upper bound. Neighbours are counted within 0.4 Å of the sum of their covalent radii but not across four-membered rings, and their means are over the atoms. The mean bond length averages each kind of bond's median. The formation energy is from the elements' crystals and molecules, whose runs had their own cutoff and k-meshes, with no correction. The electrons' responses are plain r²SCAN's. The spectrum is of independent electrons on a finer mesh, with the empty bands raised by HSE06's shift. Tauc's line is fitted where α is 100,000 to 400,000 per cm. The index is at 1550 nm, from that spectrum alone. The index leaves out the defects' absorption, below the Tauc gap or under 0.25 eV in r²SCAN. A nearly gapless cell's index can be a fifth from the others'.", "check_against_measurements": {"summary": "Against measurements on chalcogenide films and glasses, this method's mean error, and its root-mean-square error in a change, were: density 3% low and 4% (32 cases, and 1 with no value); Young's modulus 14% low and 20% (32 cases); index 7% high and 11% (18 cases); dielectric constant κ 4% high and 24% (8 cases, and 2 with no value); Tauc gap 22% low and 29% (27 cases). Over amorphous materials of all sorts, they were 1% high and 2% for 50 bond lengths, and 1% high and 13% for 53 coordination numbers. Between like materials the Tauc gap did no better than predicting no change. There were too few cases to judge dielectric constant κ. No formation energy or thermal conductivity was compared.", "properties": {"density": {"bar": "met", "least_change_taken_as_resolved": "10%"}, "Young's modulus": {"bar": "missed, with an error in a change of 20%, against a bar of 13% and 44% for predicting no change", "least_change_taken_as_resolved": "22%"}, "refractive index": {"bar": "missed, with an error in a change of 11%, against a bar of 3.5% and 22% for predicting no change", "least_change_taken_as_resolved": "13%"}, "mean bond length": {"bar": "missed, with an error in a change of 2.7% among films, against a bar of 2% and 22% for predicting no change", "least_change_taken_as_resolved": "4%"}, "mean coordination number": {"bar": "missed, with an error in a change of 13% (15% among films), against a bar of 10% and 69% for predicting no change", "least_change_taken_as_resolved": "17%"}}, "failed": {"Tauc gap, between like materials": "an error in a change of 29%, against a bar of 9% and 24% for predicting no change"}}, "remarks": ["Tauc's line is fitted to the cells' mean r²SCAN spectrum of independent electrons, raised by that much, where α is 100,000 to 400,000 cm⁻¹."], "density_g_per_cm3": {"mean": 4.644, "standard_error": 0.033, "cells": 6}, "youngs_modulus_gpa": {"mean": 16.204, "standard_error": 1.067, "cells": 6}, "refractive_index": {"mean": 2.921, "standard_error": 0.039, "cells": 4}, "static_dielectric_constant": {"mean": 11.915, "standard_error": 0.293, "cells": 4}, "tauc_gap_ev": {"mean": 1.195, "standard_error": 0.018, "cells": 4}, "mean_coordination": {"mean": 2.51, "standard_error": 0.009, "cells": 6}, "mean_bond_length_angstrom": {"mean": 2.485, "standard_error": 0.003, "cells": 6}, "formation_energy_ev_per_atom": {"mean": -0.095, "standard_error": 0.002, "cells": 6}, "reuss_lower_bound_on_youngs_modulus_gpa": 13.662, "neighbours": {"Ge": {"Ge": {"number": 0.027, "median_distance_angstrom": 2.524}, "Se": {"number": 3.207, "median_distance_angstrom": 2.384}, "Te": {"number": 0.707, "median_distance_angstrom": 2.612}}, "Se": {"Ge": {"number": 1.781, "median_distance_angstrom": 2.384}, "Se": {"number": 0.03, "median_distance_angstrom": 2.374}, "Te": {"number": 0.196, "median_distance_angstrom": 2.568}}, "Te": {"Ge": {"number": 0.589, "median_distance_angstrom": 2.612}, "Se": {"number": 0.294, "median_distance_angstrom": 2.568}, "Te": {"number": 1.189, "median_distance_angstrom": 2.775}}}, "spectrum": {"note": "Near and below the gap it includes the defect states that so fast a quench leaves.", "photon_energy_ev": [0.2, 0.7, 1.2, 1.7, 2.2, 2.7, 3.2, 3.7, 4.2], "epsilon_2": [0.0, 0.089, 0.685, 2.027, 5.203, 7.562, 8.231, 7.374, 6.684]}, "notes_on_the_results": {"remarks": ["HSE06's highest filled and lowest empty levels at Γ, which may be a defect's, lie 1.13, 0.68, 1.30, 1.15 eV apart in the cells. It puts the six levels on each side of the gap 0.46 eV further apart, on average, than r²SCAN does.", "The cells' own indices are 2.851, 2.918, 2.887, 3.027, and those cells' mean density is 4.639 g/cm³."]}, "run_times": ["melt and quench on a learned NEP in LAMMPS, and an anneal on PET-MAD-S 1.6, 6 runs (100 atoms): 862 to 951 s each on 4 vCPUs (AMD EPYC).", "r²SCAN+rVV10 relaxation in VASP, 6 runs (100 atoms): 604 to 1,672 s each on 16 vCPUs (AMD EPYC, Intel Xeon).", "r²SCAN response to a field in VASP, 4 runs (100 atoms): 1,561 to 3,651 s each on 16 vCPUs (AMD EPYC, Intel Xeon).", "r²SCAN+rVV10 force constants in VASP, 4 runs (100 atoms): 445 to 1,096 s each on 16 vCPUs (AMD EPYC, Intel Xeon).", "r²SCAN+rVV10 elastic constants in VASP, 6 runs (100 atoms): 1,148 to 2,560 s each on 16 vCPUs (AMD EPYC, Intel Xeon).", "HSE06 levels in VASP, 4 runs (100 atoms): 242 to 633 s each on 16 vCPUs (AMD EPYC, Intel Xeon).", "r²SCAN optical spectrum in VASP, 4 runs (100 atoms): 549 to 711 s each on 16 vCPUs (AMD EPYC, Intel Xeon)."]}